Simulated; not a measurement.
{"material": "amorphous SiO₂/largely crystalline HfO₂ with an oxide layer of Tl, at 10.9×10¹⁴ cations/cm²", "family": "thinner and thicker dipole layers between amorphous silica and largely crystalline hafnia", "design": {"dopant": "Tl", "codopant": null, "share": 50, "cations": 12}, "added_cations_1e14_per_cm2": {"Tl": 10.88}, "method": "Learned potentials made this structure. NEP89 quenched the two films, and PET-MAD relaxed them, and then, with every mass set to 25 u, melted the middle of the stack at 5000 K, held it at 3200 K for 4.5 ps, cooled it to 1400 K in 9 ps and then to 100 K, and relaxed it. r²SCAN at 500 eV (PAW, Γ point, dipole correction) then relaxed it for up to 12 steps, towards 0.12 eV/Å. Atoms tagged 0 stayed where the potentials put them, and those tagged 2 moved as one body. The undoped stacks' and crystalline oxides' values were calculated beforehand in the DFT code, with the same PAW files. A threshold shift is the vacuum step of a blank, which is the same stack with a layer of HfO₂, less this stack's. The blank's layer has as many cations as this one. What HSE06 adds to the blank is taken from a blank with eight. No cell was tested for whether bonds still join the silica to the hafnia.", "check_against_measurements": "At this dose the method failed its check. With La, Al and Y, mean shifts from the blank were 0.37 V off, where predicting no shift gives 0.29, though the three came out in the measured order. From the stack with no layer, which wasn't the check's zero, they were 0.20 V off. The measured values were interpolated or scaled from other doses, and the other elements and quantities are unchecked at this one. No measured shift was compared for Tl.", "limits": "There is no silicon channel, gate metal or fixed charge, and the layer was put at the interface by hand. The potentials have no explicit long-range electrostatics. PET-MAD's energies favour large dipoles more than r²SCAN's do, so it probably exaggerates differences between layers. The slab's free faces can set its gap. The melt's height is fixed by an assumed volume for each oxide, which the added thickness mostly repeats.", "note": "This is one small glass. Its step scatters from glass to glass by 0.6 to 1.2 V, depending on the layer, so only the mean of many is a prediction. A state's shares are as the DFT code divides it among the atoms, and another division would give other shares.", "zero_of_the_shifts": "The blank only adds HfO₂ to HfO₂, which should shift nothing, yet its vacuum step lies 0.41 ± 0.05 V from that of the stack with no layer, for an unknown cause. So the zero of these shifts is unsure by about that much, and those from the blank were mostly more negative than the measured ones.", "threshold_shift_of_all_cells_V": {"mean": -1.462, "standard_error": 0.076, "cells": 119, "mean_from_the_stack_with_no_layer": -1.042}, "r2SCAN": {"vacuum_step_hafnia_less_silica_eV": -0.844, "slab_gap_eV": 2.63, "highest_filled_state_shares": {"O": 0.59, "Si": 0.0, "Hf": 0.03, "Tl": 0.38}, "lowest_empty_state_shares": {"O": 0.28, "Si": 0.01, "Hf": 0.04, "Tl": 0.66}, "threshold_shift_V": -1.201, "largest_force_left_eV_per_angstrom": 0.694, "dopants": {"Tl": {"effective_coordination_number": 2.75, "oxygen_bond_angstrom": 2.521, "share_of_its_oxygens_on_Si": 0.46, "share_of_its_oxygens_on_Hf": 0.62}}, "Si_O_Si_bridges": 46, "oxygens_on_one_Si": 5, "O_O_bonds": 0}, "structure_from_the_learned_potentials": {"cell_angstrom": [10.5, 10.5, 30.0], "elements": "O O O O Si O O Si O O O Si O O Si O O Si O O O O O O O O O O Si O Si O Si O O Si O Si O O O O Si O Si O O Si O O Si Si Si O O Si O O O O O Si Si O Si Si O Si Si Si O O O O O O O O O O Hf Hf Hf Hf Hf O Hf O O Hf Hf O O O O O O O O Hf O O O Hf Hf O Hf O O Hf Hf O Hf O O Hf O O O O O O Hf O O Hf Hf Hf O O Hf Hf Hf O Hf O O O O O O O O O Tl Tl O Tl O Tl Tl O Tl Tl Tl Tl Tl O O Tl O Tl", "tags": "010000101011000010001100101101100111011101101010101010001111111000110110212121212221211122121222221122121221111222212111122112112111222211111221111111111111111111", "positions_angstrom": [[1.927, 1.31, 7.456], [6.413, 0.618, 11.376], [3.949, 4.829, 5.684], [0.362, 1.265, 5.335], [1.901, 1.433, 5.823], [4.692, 8.739, 5.2], [6.138, 6.981, 11.543], [2.369, 4.428, 5.814], [10.29, 3.62, 11.676], [0.579, 6.617, 7.258], [0.875, 6.082, 11.6], [8.666, 10.258, 13.69], [9.398, 4.539, 7.036], [5.057, 4.369, 7.885], [8.849, 8.543, 5.88], [2.846, 0.21, 5.308], [0.334, 0.628, 11.54], [0.757, 1.27, 8.572], [10.086, 7.746, 5.159], [2.122, 8.178, 5.679], [8.654, 1.724, 10.787], [8.72, 5.746, 11.381], [7.41, 8.107, 5.247], [7.438, 3.297, 8.261], [5.349, 2.965, 10.114], [5.612, 6.641, 6.494], [4.899, 7.93, 9.379], [1.539, 8.757, 11.55], [5.364, 5.053, 6.454], [3.432, 6.935, 11.418], [4.634, 2.862, 11.615], [6.166, 9.104, 7.318], [8.04, 3.655, 6.784], [3.498, 3.955, 11.908], [10.44, 5.112, 9.367], [8.713, 8.634, 9.022], [9.86, 1.13, 7.767], [10.214, 2.082, 11.022], [3.958, 1.324, 11.504], [0.539, 2.424, 9.656], [2.357, 2.89, 5.261], [7.936, 10.018, 9.453], [7.365, 6.324, 10.63], [6.804, 4.389, 5.973], [1.953, 7.249, 12.096], [1.598, 4.3, 7.27], [4.632, 9.242, 11.608], [5.981, 8.136, 6.011], [8.47, 9.825, 12.093], [1.528, 5.65, 5.06], [4.937, 0.19, 10.911], [9.491, 1.085, 6.18], [6.109, 3.878, 9.034], [8.904, 10.156, 5.729], [3.611, 9.394, 7.506], [0.962, 7.053, 5.741], [5.685, 2.91, 12.85], [10.052, 8.748, 9.944], [7.83, 7.431, 9.599], [1.298, 10.433, 9.338], [6.66, 5.132, 9.871], [7.902, 0.274, 10.903], [4.764, 7.737, 10.985], [8.875, 8.168, 7.454], [4.966, 9.235, 8.397], [0.256, 5.11, 7.773], [7.27, 10.07, 14.577], [10.214, 5.154, 10.963], [3.306, 9.262, 5.907], [0.652, 9.745, 10.638], [4.979, 0.054, 9.312], [8.444, 2.309, 5.96], [2.573, 6.565, 24.878], [2.542, 0.145, 21.322], [2.569, 1.316, 24.881], [9.194, 1.262, 13.772], [6.071, 9.005, 24.937], [9.469, 9.49, 17.354], [4.318, 1.355, 22.927], [8.143, 8.45, 19.918], [9.572, 5.194, 23.407], [4.321, 2.608, 24.511], [0.822, 7.857, 24.509], [0.698, 1.813, 20.807], [7.82, 7.858, 24.508], [7.837, 0.447, 19.242], [0.951, 6.636, 20.712], [9.567, 2.822, 21.236], [7.82, 1.358, 22.926], [0.821, 2.607, 24.509], [9.595, 9.739, 19.321], [2.572, 9.006, 24.94], [2.569, 3.97, 17.253], [0.823, 4.079, 23.121], [0.817, 1.357, 22.925], [2.572, 3.757, 24.938], [9.57, 6.562, 24.879], [7.818, 6.608, 22.924], [7.851, 3.054, 19.176], [2.398, 9.588, 19.746], [6.069, 6.564, 24.879], [9.571, 3.753, 24.932], [2.85, 7.833, 20.551], [2.574, 10.444, 23.412], [7.964, 8.953, 16.201], [6.071, 1.315, 24.881], [6.071, 5.194, 23.408], [7.857, 7.059, 15.907], [2.616, 2.644, 20.95], [7.672, 6.668, 20.707], [4.367, 1.518, 20.754], [7.821, 9.331, 23.121], [6.071, 10.444, 23.411], [9.572, 9.002, 24.932], [6.072, 3.756, 24.935], [7.916, 1.804, 20.822], [4.319, 6.605, 22.922], [9.617, 0.249, 21.192], [6.46, 9.242, 17.481], [5.753, 7.832, 20.37], [6.086, 5.391, 21.298], [4.321, 4.079, 23.121], [4.321, 7.856, 24.509], [0.553, 8.39, 19.79], [6.055, 3.889, 17.257], [7.822, 2.608, 24.509], [6.286, 9.547, 19.466], [6.066, 4.046, 19.276], [4.321, 9.329, 23.122], [1.299, 5.693, 19.041], [2.565, 4.02, 19.324], [4.333, 6.497, 20.834], [9.573, 10.444, 23.409], [0.825, 9.33, 23.122], [2.572, 5.194, 23.408], [7.821, 4.08, 23.12], [6.058, 0.164, 21.233], [0.804, 3.015, 19.166], [6.029, 2.704, 20.937], [9.56, 5.948, 21.083], [0.906, 0.379, 19.17], [9.571, 1.312, 24.881], [0.82, 6.605, 22.924], [7.327, 5.725, 19.028], [2.067, 6.225, 16.777], [5.025, 5.192, 13.593], [9.542, 9.092, 14.449], [0.84, 2.09, 16.936], [4.311, 5.333, 19.238], [8.002, 3.244, 13.777], [1.863, 4.027, 13.594], [1.994, 7.222, 13.675], [9.581, 6.396, 14.483], [4.284, 2.535, 16.616], [7.67, 1.914, 17.026], [1.426, 9.424, 14.729], [9.386, 4.688, 18.098], [4.252, 10.331, 19.298], [4.315, 2.702, 19.067], [4.987, 0.348, 14.195], [2.548, 5.352, 21.282], [5.68, 6.343, 16.834]]}, "structure_after_r2SCAN": {"cell_angstrom": [10.5, 10.5, 30.0], "elements": "O O O O Si O O Si O O O Si O O Si O O Si O O O O O O O O O O Si O Si O Si O O Si O Si O O O O Si O Si O O Si O O Si Si Si O O Si O O O O O Si Si O Si Si O Si Si Si O O O O O O O O O O Hf Hf Hf Hf Hf O Hf O O Hf Hf O O O O O O O O Hf O O O Hf Hf O Hf O O Hf Hf O Hf O O Hf O O O O O O Hf O O Hf Hf Hf O O Hf Hf Hf O Hf O O O O O O O O O Tl Tl O Tl O Tl Tl O Tl Tl Tl Tl Tl O O Tl O Tl", "tags": "010000101011000010001100101101100111011101101010101010001111111000110110212121212221211122121222221122121221111222212111122112112111222211111221111111111111111111", "positions_angstrom": [[1.927, 1.31, 7.456], [6.485, 0.6, 11.367], [3.949, 4.829, 5.684], [0.362, 1.265, 5.335], [1.901, 1.433, 5.823], [4.692, 8.739, 5.2], [6.249, 6.99, 11.533], [2.369, 4.428, 5.814], [10.331, 3.672, 11.581], [0.579, 6.617, 7.258], [0.972, 6.033, 11.596], [9.311, 10.764, 13.435], [9.398, 4.539, 7.036], [5.057, 4.369, 7.885], [8.849, 8.543, 5.88], [2.846, 0.21, 5.308], [0.462, 0.334, 11.416], [0.757, 1.27, 8.572], [10.086, 7.746, 5.159], [2.122, 8.178, 5.679], [8.784, 1.632, 10.622], [8.78, 5.755, 11.366], [7.41, 8.107, 5.247], [7.438, 3.297, 8.261], [5.271, 2.879, 10.039], [5.612, 6.641, 6.494], [4.923, 7.913, 9.374], [1.753, 8.59, 11.181], [5.364, 5.053, 6.454], [3.571, 6.825, 11.428], [4.663, 2.83, 11.581], [6.166, 9.104, 7.318], [8.04, 3.655, 6.784], [3.491, 3.872, 11.929], [10.468, 5.13, 9.344], [8.716, 8.492, 9.035], [9.86, 1.13, 7.767], [10.294, 1.941, 11.23], [4.042, 1.269, 11.598], [0.673, 2.269, 9.81], [2.357, 2.89, 5.261], [7.922, 9.837, 9.522], [7.4, 6.239, 10.616], [6.804, 4.389, 5.973], [2.063, 7.216, 11.974], [1.598, 4.3, 7.27], [4.714, 9.188, 11.641], [5.981, 8.136, 6.011], [8.585, 9.988, 12.178], [1.528, 5.65, 5.06], [4.999, 0.143, 10.96], [9.491, 1.085, 6.18], [6.093, 3.829, 9.036], [8.904, 10.156, 5.729], [3.611, 9.394, 7.506], [0.962, 7.053, 5.741], [5.811, 3.0, 12.727], [10.048, 8.522, 9.954], [7.828, 7.225, 9.453], [1.176, 10.268, 9.081], [6.622, 4.998, 10.009], [7.972, 0.258, 10.875], [4.853, 7.704, 10.985], [8.875, 8.168, 7.454], [4.966, 9.235, 8.397], [0.256, 5.11, 7.773], [8.214, 11.094, 14.629], [10.274, 5.155, 10.935], [3.306, 9.262, 5.907], [0.725, 9.556, 10.429], [4.989, 0.025, 9.351], [8.444, 2.309, 5.96], [3.779, 7.572, 24.802], [3.728, 1.168, 21.241], [3.775, 2.322, 24.805], [9.843, 1.756, 12.903], [7.277, 10.012, 24.86], [10.64, 10.467, 17.257], [5.524, 2.362, 22.85], [9.349, 9.476, 19.836], [10.778, 6.2, 23.33], [5.527, 3.615, 24.435], [2.028, 8.864, 24.432], [1.906, 2.821, 20.758], [9.026, 8.865, 24.432], [9.037, 1.478, 19.138], [2.173, 7.67, 20.632], [10.776, 3.821, 21.18], [9.026, 2.364, 22.85], [2.027, 3.614, 24.433], [10.797, 10.751, 19.23], [3.778, 10.012, 24.864], [3.807, 4.893, 17.202], [2.029, 5.086, 23.044], [2.023, 2.363, 22.848], [3.777, 4.763, 24.862], [10.776, 7.569, 24.802], [9.024, 7.614, 22.848], [9.074, 4.106, 19.144], [3.603, 10.601, 19.676], [7.275, 7.571, 24.802], [10.777, 4.76, 24.856], [4.049, 8.872, 20.523], [3.779, 11.45, 23.336], [9.116, 9.9, 16.173], [7.277, 2.322, 24.805], [7.277, 6.201, 23.331], [9.03, 7.983, 16.075], [3.826, 3.668, 20.894], [8.867, 7.695, 20.624], [5.578, 2.525, 20.698], [9.027, 10.337, 23.044], [7.277, 11.451, 23.335], [10.778, 10.009, 24.856], [7.278, 4.762, 24.859], [9.117, 2.805, 20.759], [5.525, 7.612, 22.845], [10.819, 1.261, 21.1], [7.6, 10.21, 17.43], [6.97, 8.869, 20.358], [7.281, 6.397, 21.214], [5.527, 5.085, 23.045], [5.527, 8.863, 24.432], [1.757, 9.42, 19.714], [7.27, 4.84, 17.203], [9.027, 3.615, 24.433], [7.492, 10.562, 19.399], [7.28, 5.074, 19.25], [5.527, 10.335, 23.046], [2.562, 6.745, 18.952], [3.798, 5.044, 19.293], [5.541, 7.535, 20.763], [10.779, 11.45, 23.333], [2.031, 10.337, 23.046], [3.777, 6.2, 23.332], [9.026, 5.087, 23.043], [7.278, 1.193, 21.158], [2.009, 4.061, 19.112], [7.235, 3.728, 20.888], [10.771, 6.977, 20.955], [2.112, 1.41, 19.093], [10.777, 2.318, 24.805], [2.026, 7.611, 22.848], [8.477, 6.777, 18.945], [3.387, 7.088, 16.616], [4.847, 5.228, 13.566], [10.322, 9.82, 14.276], [2.122, 2.984, 16.992], [5.523, 6.372, 19.155], [8.109, 3.568, 13.517], [1.731, 3.764, 13.5], [2.068, 7.407, 13.547], [10.09, 6.644, 14.515], [5.55, 3.432, 16.621], [9.034, 3.119, 16.977], [2.255, 9.774, 14.151], [10.709, 5.784, 18.136], [5.452, 11.354, 19.236], [5.532, 3.725, 19.023], [5.745, 0.838, 14.362], [3.766, 6.365, 21.197], [6.772, 7.284, 16.724]]}, "run_times": ["melt and quench of 2 cells with the learned potential PET-MAD, 64 runs (162 atoms): 2,665 to 5,609 s each on 4 vCPUs (AMD EPYC, Intel Xeon).", "r²SCAN relaxation, 119 runs (162 atoms): 107 to 829 s each on 16 vCPUs (AMD EPYC, Intel Xeon).", "HSE06 single point, 4 runs (162 atoms): 426 to 900 s each on 16 vCPUs (AMD EPYC, Intel Xeon)."]}